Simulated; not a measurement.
{"formula": "Ti2RhCu3", "space_group": "Fddd", "property": "plasma frequency and Fermi velocity", "method": {"name": "r²SCAN", "program": "The DFT code and BoltzTraP2 26.3.1", "known_error": "In our tests on 28 metals, its plasma frequencies missed the measured ones by 13% in the median and were mostly too high, most of all in the magnets Fe and FeSn, at 1.7 and 2.6 times the measured."}, "notes": ["BoltzTraP2 interpolated the bands from 221 irreducible k-points. The sums over the Fermi surface are at 300 K, without spin–orbit coupling. The plasma frequency is Drude's, unscreened. All electrons are taken to have one mean free path λ, which isn't calculated. Correlations that make electrons heavier are left out.", "These are the figures of the magnetic order that is given, and can change much with that order."], "caution": "The crystal's structure or ground state is in some doubt; see the notes after the results.", "structure": {"origin_choice": 2, "cell": {"a": 5.333, "b": 7.599, "c": 15.945}, "sites": [["Ti", "16g", 0.125, 0.125, 0.3023], ["Rh", "8a", 0.125, 0.125, 0.125], ["Cu", "8b", 0.125, 0.125, 0.625], ["Cu", "16g", 0.125, 0.125, 0.4659]], "relaxed_in": "r²SCAN", "starting_structure": "a calculated one from the Alexandria database"}, "values": {"plasma_frequency_eV": 2.54, "rms_fermi_velocity_1e5_m_per_s": 2.17, "resistivity_times_mean_free_path_1e-16_ohm_m2": 18.8, "lowest_plasma_frequency_eV": 2.25, "highest_plasma_frequency_eV": 3.02, "resistivity_times_mean_free_path_along_best_axis_1e-16_ohm_m2": 14.0, "resistivity_times_mean_free_path_along_worst_axis_1e-16_ohm_m2": 24.4, "spin_polarisation_of_current_percent": 5}, "ground_state": {"method": "r²SCAN", "program": "dft", "energy_above_hull_meV_per_atom": 80, "magnetic_order": "ferromagnetic", "kind_of_order_is_decided_in_this_method": false}, "notes_on_the_results": {"notes": ["The plasma frequency is 3.02 eV along a, 2.26 along b and 2.25 along c, with a root mean square of 2.54.", "The resistivity times λ is 14.0 × 10⁻¹⁶ Ω m² along a, 21.1 along b and 24.4 along c, with a harmonic mean of 18.8.", "The mean plasma frequency is 1.84 eV for the majority spin and 1.75 eV for the minority spin, which add in squares. In these sums the two spins have 0.44 and 0.27 states per eV and atom, with root-mean-square velocities of 2.00 and 2.42 × 10⁵ m/s. With one relaxation time, the current's spin polarisation is 5%, in favour of the majority spin.", "The remaining notes are on the crystal's structure and ground state.", "The magnetic order is undecided, since the lowest states are too close to rank with confidence. DFT often gives a metal weak moments that the real one lacks, so this one's may not be real."]}, "run_times": {"this_property": ["r²SCAN single point with band energies, 3 runs (12 atoms, 768 k-points, spin-polarised): from 25 s (bands at 90 k-points) to 31 s (bands at 320 k-points) on 16 vCPUs (AMD EPYC), summing to 84 s.", "BoltzTraP2, band interpolation and Boltzmann transport, 2 runs (12 atoms, 18 bands): 6 s (90 irreducible k-points) and 9 s (221 irreducible k-points) on 4 vCPUs (Intel Xeon).", "Together these used 23 vCPU-minutes."]}}